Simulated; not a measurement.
{"formula": "PtIrO4", "space_group": "Cmmm", "property": "orbital make-up of the electronic states", "method": {"name": "r²SCAN, with Löwdin's projections of the states", "program": "our DFT code", "known_error": "In our tests on 61 crystals, our DFT code and VASP agreed within 0.05 eV on a centre and 1 point on a share nine times in ten, but another choice of orbitals often changes a share by 10 to 60% of itself, and typically moves a centre by 0.1 eV, or by 0.3 for an early metal's d and 0.7 for a metal's p."}, "notes": ["Our DFT code projects the states on free atoms' orbitals, made orthogonal by Löwdin's method, and our own script averages over energy, so counts and shares are approximate.", "A shell's centre is the mean energy of the middle 80% of its filled states, over all its element's atoms, and its marks are the means around their 10% and 90% points. Its count includes its share of the bonds, so a formally empty shell has one too.", "What a shell has below the lowest energy that is counted, as in the 2s bands of N, O and F, is left out, so its count can be short.", "Energies are from the Fermi level, and states are counted down to −12 eV. A shell may have gaps between its marks, so its centre is a mean and needn't be a level. Weight in a distant band can pull a mark far out, and the centre too.", "Densities of states are of both spins, and are converged to about 5%, except beside narrow peaks and in dips. Those at the Fermi level are averaged over about 0.1 eV, so beside a steep edge they take in its tail.", "The rest of the states lies in shells that aren't named, such as most elements' outer s, or in no orbital, as between the atoms. Most metals' empty p shells aren't projected on, so their neighbours' counts and shares take in part of that weight.", "These states are calculated without spin–orbit coupling, which would split Ir 5d and Pt 5d.", "The remaining notes are on the crystal's structure and ground state.", "Without a U, r²SCAN can turn an insulating oxide or halide with moments into a metal.", "The magnetic orders were compared without spin–orbit coupling, which is strong on Ir, and can change which is lowest.", "r²SCAN can give a metal moments that are too large, or that the real one lacks, and can choose the wrong order."], "caution": "The crystal's structure or ground state is in some doubt; see the notes after the results.", "values": {"filled_shells": {"Pt 5d": {"electrons_per_atom": 7.6, "centre_eV": -4.98, "lower_mark_eV": -8.6, "upper_mark_eV": -1.9}, "Ir 5d": {"electrons_per_atom": 6.7, "centre_eV": -4.01, "lower_mark_eV": -8.5, "upper_mark_eV": -0.9}, "O 2p": {"electrons_per_atom": 4.9, "centre_eV": -5.51, "lower_mark_eV": -8.7, "upper_mark_eV": -1.8}}, "states_at_the_fermi_level_per_eV_per_atom": 0.32, "mean_states_per_eV_per_atom_in_ranges_from_the_fermi_level": {"−1.5 to 0 eV": 0.37, "−0.3 to 0 eV": 0.28, "0 to 0.3 eV": 0.46, "0 to 1.5 eV": 0.32}, "shares_at_the_fermi_level_percent": {"O 2p": 36, "Ir 5d": 36, "Pt 5d": 21, "the rest": 6}, "states_at_the_fermi_level_per_eV_per_atom_of_its_element": {"Pt 5d": 0.41, "Ir 5d": 0.7, "O 2p": 0.17}}, "structure": {"cell": {"a": 6.379, "b": 6.394, "c": 3.179}, "sites": [["Pt", "2a", 0, 0, 0], ["Ir", "2c", 0.5, 0, 0.5], ["O", "4h", 0.1942, 0, 0.5], ["O", "4i", 0, 0.3106, 0]], "relaxed_in": "r²SCAN", "starting_structure": "a calculated one, made by putting other elements into a structure from the Materials Project or the Crystallography Open Database and relaxing it with the learned potential PET-OMat"}, "ground_state": {"method": "r²SCAN", "program": "our DFT code", "energy_above_hull_meV_per_atom": 29, "magnetic_order": "antiferromagnetic", "kind_of_order_is_decided_in_this_method": false}, "notes_on_the_results": {"notes": ["Within 1.5 eV of the Fermi level the density of states, per eV and atom and averaged over about 0.1 eV, is highest (0.52) at the lower end of that range. Within 1.5 eV of the Fermi level it is lowest (0.21) at +0.70 eV.", "The remaining notes are on the crystal's structure and ground state.", "The magnetic order is undecided, since the lowest states are too close to rank with confidence.", "Spin–orbit coupling takes the ground state's density of states at the Fermi level from 0.32 to 0.40 per eV per atom."]}, "run_times": {"this_property": ["Our DFT code, r²SCAN single point with density of states (12 atoms, 396 k-points, 2,541-point k-mesh for the density of states, spin-polarised): 42 s on 16 vCPUs (Intel Xeon)."]}}